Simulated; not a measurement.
{"formula": "Sc6CoBi2", "space_group": "P-62m", "property": "a calculation that gave no result", "of": {"calculation": "magnetocrystalline anisotropy", "settings": {"functional": "r2SCAN", "self-consistent": false}}, "method": {"name": "magnetocrystalline anisotropy, for the crystal as relaxed in r²SCAN", "program": "dft"}, "notes": ["The remaining notes are on the crystal's structure and ground state.", "r²SCAN puts the magnetic metals Cr, Fe and Co too low in energy beside many of their compounds, so one that has been made can seem unstable, most of all where that element is among its competing phases.", "r²SCAN can give a metal moments that are too large, or that the real one lacks, and can choose the wrong order."], "structure": {"cell": {"a": 7.773, "c": 3.924}, "sites": [["Sc", "3f", 0.3861, 0, 0], ["Sc", "3g", 0.7692, 0, 0.5], ["Co", "1a", 0, 0, 0], ["Bi", "2d", "1/3", "2/3", 0.5]], "relaxed_in": "r²SCAN", "starting_structure": "a calculated one, made by putting other elements into a structure from the Materials Project or the Crystallography Open Database and relaxing it with the learned potential PET-OMat"}, "ground_state": {"method": "r²SCAN", "program": "dft", "energy_above_hull_meV_per_atom": 8, "magnetic_order": "ferromagnetic"}, "notes_on_the_results": {"notes": ["The anisotropy is not settled, since the spins' response to spin–orbit coupling could not be solved."]}, "run_times": {"this_calculation": ["r²SCAN single point with force-theorem magnetic anisotropy, stopped by an error (9 atoms, 250 k-points, spin-polarised): 42 s on 16 vCPUs (AMD EPYC)."]}}